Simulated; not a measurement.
{"formula": "Li2CrVO4", "space_group": "P2/m", "property": "orbital make-up of the electronic states", "method": {"name": "r²SCAN+U (U = 1 eV on Cr and 1 eV on V), with Löwdin's projections of the states", "program": "our DFT code", "known_error": "In our tests on eleven compounds of Cr to Ni, VASP's U, which acts on other orbitals than our DFT code's, gave the d states 1 to 9 points more of the valence edge, in one made the lowest empty state another band's, and moved the d states' centre up by up to 0.4 eV and the anion's p down by up to 0.6 in the five where those were compared, while another choice of orbitals often changes a share by 10 to 60% of itself."}, "notes": ["Our DFT code projects the states on free atoms' orbitals, made orthogonal by Löwdin's method, and our own script averages over energy, so counts and shares are approximate.", "A shell's centre is the mean energy of the middle 80% of its filled states, over all its element's atoms, and its marks are the means around their 10% and 90% points. Its count includes its share of the bonds, so a formally empty shell has one too.", "What a shell has below the lowest energy that is counted, as in the 2s bands of N, O and F, is left out, so its count can be short.", "Energies are from the valence-band top, and states are counted down to −12 eV. A shell may have gaps between its marks, so its centre is a mean and needn't be a level. Weight in a distant band can pull a mark far out, and the centre too.", "The U lowers the filled states of the shell that it acts on and raises the empty ones, so these figures depend on its size.", "The shares of the highest filled and the lowest empty state are means over any states that are degenerate with them. Those within 0.3 eV can differ, since a flatter band nearby can outweigh that state.", "The rest of the states lies in shells that aren't named, such as most elements' outer s, or in no orbital, as between the atoms. Most metals' empty p shells aren't projected on, so their neighbours' counts and shares take in part of that weight.", "The remaining notes are on the crystal's structure and ground state.", "In our tests on oxides, the gap in r²SCAN with a U missed measured ones by 0.5 eV on average, and was about as often too wide as too narrow.", "r²SCAN+U can choose the wrong magnetic order, or give one to a crystal that really has none."], "caution": "The crystal's structure or ground state is in some doubt; see the notes after the results.", "structure": {"cell": {"a": 5.038, "b": 2.915, "c": 5.11, "beta": 109.55}, "sites": [["Li", "1a", 0, 0, 0], ["Li", "1e", 0.5, 0.5, 0], ["Cr", "1f", 0, 0.5, 0.5], ["V", "1g", 0.5, 0, 0.5], ["O", "2m", 0.2369, 0, 0.73], ["O", "2n", 0.2569, 0.5, 0.2717]], "relaxed_in": "r²SCAN+U (U = 1 eV on Cr and 1 eV on V)", "starting_structure": "a calculated one from the Materials Project"}, "values": {"filled_shells": {"Cr 3d": {"electrons_per_atom": 4.1, "centre_eV": -3.21, "lower_mark_eV": -6.3, "upper_mark_eV": -1.2}, "V 3d": {"electrons_per_atom": 3.2, "centre_eV": -2.68, "lower_mark_eV": -6.2, "upper_mark_eV": -0.3}, "O 2p": {"electrons_per_atom": 5.1, "centre_eV": -4.5, "lower_mark_eV": -6.3, "upper_mark_eV": -2.5}}, "shares_within_0.3_eV_of_the_valence_band_top_percent": {"V 3d": 71, "O 2p": 26, "Cr 3d": 1, "the rest": 2}, "shares_within_0.3_eV_of_the_conduction_band_bottom_percent": {"V 3d": 80, "O 2p": 13, "Cr 3d": 5, "the rest": 2}, "shares_of_the_highest_filled_state_percent": {"V 3d": 65, "O 2p": 33, "the rest": 2}, "shares_of_the_lowest_empty_state_percent": {"V 3d": 77, "Cr 3d": 11, "O 2p": 10, "the rest": 2}, "other_spins_edge_below_the_valence_band_top_eV": 0.72, "other_spins_edge_above_the_conduction_band_bottom_eV": 0.95, "top_and_bottom_have_opposite_spins": false}, "ground_state": {"method": "r²SCAN+U", "program": "our DFT code", "energy_above_hull_meV_per_atom": 3, "magnetic_order": "ferrimagnetic", "kind_of_order_is_decided_in_this_method": false}, "notes_on_the_results": {"notes": ["The remaining notes are on the crystal's structure and ground state.", "The magnetic order is undecided, since the lowest states are too close to rank with confidence.", "The gap depends on the order: in r²SCAN+U and on the same k-points, another state, with opposed spins and no net moment, has a gap that is 0.12 eV wider.", "The electrons with a U may settle in several states, and this is the lowest that a search found in this cell."]}, "run_times": {"this_property": ["Our DFT code, r²SCAN+U single point with density of states (8 atoms, 270 k-points, 2,736-point k-mesh for the density of states, spin-polarised): 49 s on 16 vCPUs (Intel Xeon)."]}}